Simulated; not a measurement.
{"material": "amorphous B₁O₀.₉₁N₀.₃₉ on InAs", "family": "amorphous insulators on silicon, germanium and other cubic channels", "design": {"channel": "InAs", "host": "B", "guest": null, "share": 0.3, "nitrogen": 0.3}, "what": "one periodic stack of amorphous B₁O₀.₉₁N₀.₃₉ and InAs(001), with two interfaces", "formula": "In48As40B91N39O90", "method": "A stack is periodic, with two abrupt interfaces on InAs(001), and has no native oxide, interlayer, hydrogen or fixed charge. Both of the channel's faces end in In. The insulator has just enough extra anions to take the electrons of the faces' cut bonds. The insulator was melted and quenched between the faces by the learned potential PET-MAD, with every mass set to 25 u, under restraints that keep the channel whole, its back bonds free of anions, the anions apart and the film unpolarised. Then r²SCAN relaxed it for up to about eight steps at one k-point, with the channel's inner planes held, and lined up the two sides by the potentials at their atoms. The insulator's edges are medians over 6 cells of the glass alone, which PET-MAD quenched and r²SCAN relaxed. They are from PBE0 with 1/ε∞ of exact exchange, in one snapshot of PET-MAD's zero-point and 300 K vibrations. The channel's edges are HSE06's at r²SCAN's lattice, with the valence edge raised as spin–orbit coupling raises r²SCAN's. The code is our DFT code, but for the channel's lattice and spin–orbit shift and the glass's ε∞, which are VASP's.", "check_against_measurements": {"summary": "This method failed its check, against internal photoemission from one group on 12 channels and photoemission from seven groups on silicon. Between channels, a change in the insulator's conduction edge over the channel's valence edge was 0.68 eV off (root mean square), where 0.5 was allowed and predicting no change gives 0.70. A change of insulator was 0.69 eV off for electrons, against 0.64, and 0.87 for holes, against 0.92. Without silica, both were about twice as far off as predicting no change. Against internal photoemission, the conduction edges of insulators other than silica lay 0.5 eV too low on silicon, on average, and 0.5 eV too high on germanium. Barriers for holes were 0.7 eV too high on average, and Al₂O₃'s and HfO₂'s on silicon 0.9 to 2.3 eV too high. Nine of the alloy channels weren't compared, SiGe among them. The channel's gap, which the barrier for electrons subtracts, is unchecked, as are the density, the permittivity and the bonds.", "properties": {}}, "caveats": ["The potential feels no long-range field, and it sets where the ions near the interface end up, and so the interface's dipole. Melting eight pairs again in r²SCAN moved their mean barriers by up to 0.7 eV, and the standard errors leave that out.", "A stack has a gap if r²SCAN gives it over 0.3 eV at its one k-point. The others are averaged in, and the mean is unsound if they are the majority.", "By our own rule, a cell is partly crystallised if its cations' strongest Bragg peak is over half a perfect crystal's. Glassy ones have 0.15 to 0.4 of it, and some lie between.", "The hybrid's gaps of these glasses can miss those of real films by about 2 eV either way. Silica's is 9.9 eV against a measured 8.9 (Afanas'ev and Stesmans, 2000)."], "this_stack": {"electron_barrier_ev": null, "hole_barrier_ev": null, "r2scan_gap_at_one_k_point_ev": 0.037}, "mean_of_all_stacks": {"electron_barrier_ev": null, "hole_barrier_ev": null, "percent_with_a_gap": 10.0}, "partly_crystallised": false, "strongest_bragg_peak_of_the_cations": 0.112, "mean_atom_of_the_channel_faces": {"bonds_to_insulator_anions": 2.188, "bonds_to_insulator_cations": 0.062, "bonds_along_the_face": 0.125, "share_with_under_four_bonds": 0.0}, "largest_force_left_ev_angstrom": 0.157, "quench_ps": 13.8, "structure_from_learned_potential": {"lattice_angstrom": [[12.219, 0.0, 0.0], [0.0, 12.219, 0.0], [0.0, 0.0, 37.356]], "sites_fractional": [["In", 0.9978, 0.0031, 0.3927], ["In", 0.2262, 0.2239, 0.4056], ["In", 0.9987, 0.525, 0.4027], ["In", 0.2795, 0.7578, 0.4037], ["In", 0.5024, 0.0384, 0.4025], ["In", 0.7309, 0.2634, 0.407], ["In", 0.4881, 0.4605, 0.4201], ["In", 0.7651, 0.8038, 0.413], ["As", 0.1178, 0.3769, 0.3702], ["As", 0.361, 0.1286, 0.3624], ["As", 0.1288, 0.861, 0.3655], ["As", 0.3861, 0.6059, 0.3705], ["As", 0.6105, 0.3807, 0.366], ["As", 0.8618, 0.1403, 0.3669], ["As", 0.625, 0.8912, 0.3686], ["As", 0.8558, 0.642, 0.3703], ["In", 0.9993, 0.2538, 0.3259], ["In", 0.2445, 0.9919, 0.3241], ["In", 0.9938, 0.7427, 0.3255], ["In", 0.2528, 0.5014, 0.3273], ["In", 0.4993, 0.2514, 0.3245], ["In", 0.7502, 0.0021, 0.3251], ["In", 0.4996, 0.7451, 0.3287], ["In", 0.7453, 0.5011, 0.3269], ["As", 0.125, 0.125, 0.2862], ["As", 0.375, 0.375, 0.2862], ["As", 0.125, 0.625, 0.2862], ["As", 0.375, 0.875, 0.2862], ["As", 0.625, 0.125, 0.2862], ["As", 0.875, 0.375, 0.2862], ["As", 0.625, 0.625, 0.2862], ["As", 0.875, 0.875, 0.2862], ["In", 0.0, 0.0, 0.2453], ["In", 0.25, 0.25, 0.2453], ["In", 0.0, 0.5, 0.2453], ["In", 0.25, 0.75, 0.2453], ["In", 0.5, 0.0, 0.2453], ["In", 0.75, 0.25, 0.2453], ["In", 0.5, 0.5, 0.2453], ["In", 0.75, 0.75, 0.2453], ["As", 0.125, 0.375, 0.2044], ["As", 0.375, 0.125, 0.2044], ["As", 0.125, 0.875, 0.2044], ["As", 0.375, 0.625, 0.2044], ["As", 0.625, 0.375, 0.2044], ["As", 0.875, 0.125, 0.2044], ["As", 0.625, 0.875, 0.2044], ["As", 0.875, 0.625, 0.2044], ["In", 0.0, 0.25, 0.1635], ["In", 0.25, 0.0, 0.1635], ["In", 0.0, 0.75, 0.1635], ["In", 0.25, 0.5, 0.1635], ["In", 0.5, 0.25, 0.1635], ["In", 0.75, 0.0, 0.1635], ["In", 0.5, 0.75, 0.1635], ["In", 0.75, 0.5, 0.1635], ["As", 0.125, 0.125, 0.1227], ["As", 0.375, 0.375, 0.1227], ["As", 0.125, 0.625, 0.1227], ["As", 0.375, 0.875, 0.1227], ["As", 0.625, 0.125, 0.1227], ["As", 0.875, 0.375, 0.1227], ["As", 0.625, 0.625, 0.1227], ["As", 0.875, 0.875, 0.1227], ["In", 0.9939, 0.0041, 0.0837], ["In", 0.2395, 0.263, 0.0833], ["In", 0.0056, 0.5018, 0.0816], ["In", 0.2399, 0.7592, 0.0821], ["In", 0.4906, 0.0077, 0.0816], ["In", 0.74, 0.2596, 0.0843], ["In", 0.5057, 0.4977, 0.0828], ["In", 0.7485, 0.7479, 0.0807], ["As", 0.1416, 0.3951, 0.0392], ["As", 0.371, 0.1496, 0.0415], ["As", 0.1216, 0.8953, 0.0407], ["As", 0.3654, 0.6177, 0.046], ["As", 0.6495, 0.3981, 0.0404], ["As", 0.8689, 0.1362, 0.0463], ["As", 0.6059, 0.8696, 0.0416], ["As", 0.8838, 0.6283, 0.04], ["In", 0.9832, 0.2828, 0.0107], ["In", 0.2102, 0.0604, 0.0043], ["In", 0.9857, 0.7785, 0.002], ["In", 0.2927, 0.5213, 0.9882], ["In", 0.4969, 0.2939, 0.0077], ["In", 0.7413, 0.0061, 0.0122], ["In", 0.4502, 0.7617, 0.0039], ["In", 0.8346, 0.4616, 0.9959], ["B", 0.5606, 0.8648, 0.8628], ["N", 0.2683, 0.015, 0.9552], ["B", 0.4616, 0.336, 0.5726], ["B", 0.1262, 0.5974, 0.9375], ["B", 0.7897, 0.6863, 0.7331], ["B", 0.4654, 0.8781, 0.4492], ["B", 0.4383, 0.0192, 0.8728], ["O", 0.4187, 0.003, 0.6725], ["B", 0.8636, 0.7859, 0.5352], ["O", 0.6905, 0.7339, 0.8203], ["B", 0.6783, 0.6984, 0.8547], ["O", 0.1345, 0.0652, 0.7365], ["O", 0.5869, 0.57, 0.6159], ["O", 0.9196, 0.2945, 0.7164], ["B", 0.3437, 0.4747, 0.7024], ["B", 0.007, 0.2914, 0.6937], ["B", 0.0295, 0.0826, 0.5228], ["O", 0.1999, 0.5073, 0.52], ["O", 0.3292, 0.8729, 0.9934], ["N", 0.4946, 0.9898, 0.4548], ["N", 0.5705, 0.5159, 0.5526], ["B", 0.3189, 0.4078, 0.6433], ["O", 0.3776, 0.8136, 0.7198], ["B", 0.5228, 0.2104, 0.8697], ["O", 0.5021, 0.7905, 0.4704], ["B", 0.6451, 0.8152, 0.6557], ["O", 0.3646, 0.2823, 0.5751], ["O", 0.8938, 0.561, 0.8886], ["O", 0.0119, 0.4645, 0.5276], ["O", 0.848, 0.892, 0.9912], ["O", 0.2385, 0.2307, 0.4654], ["B", 0.9404, 0.4473, 0.7989], ["O", 0.286, 0.7919, 0.6644], ["O", 0.1817, 0.6978, 0.9354], ["N", 0.489, 0.892, 0.7686], ["B", 0.1941, 0.3913, 0.9317], ["B", 0.2744, 0.4384, 0.8729], ["N", 0.4528, 0.8993, 0.8712], ["O", 0.466, 0.4975, 0.9173], ["B", 0.6698, 0.2332, 0.6237], ["B", 0.3953, 0.0968, 0.6897], ["B", 0.3328, 0.7358, 0.6382], ["B", 0.09, 0.2152, 0.9482], ["N", 0.1741, 0.4586, 0.8553], ["N", 0.5455, 0.0092, 0.6211], ["B", 0.3933, 0.6858, 0.594], ["O", 0.8575, 0.6669, 0.7036], ["O", 0.3209, 0.3811, 0.4947], ["N", 0.7696, 0.4089, 0.8703], ["B", 0.156, 0.2196, 0.4922], ["B", 0.9074, 0.5744, 0.9251], ["N", 0.5142, 0.0973, 0.8587], ["N", 0.7012, 0.4183, 0.7597], ["B", 0.7048, 0.6019, 0.4487], ["B", 0.344, 0.6259, 0.4618], ["B", 0.8568, 0.9817, 0.5371], ["N", 0.4641, 0.6955, 0.5602], ["O", 0.678, 0.4171, 0.5075], ["O", 0.7479, 0.1429, 0.6205], ["B", 0.6256, 0.7663, 0.9157], ["N", 0.67, 0.0385, 0.9586], ["O", 0.622, 0.9354, 0.8425], ["O", 0.0025, 0.3322, 0.6601], ["B", 0.3398, 0.2683, 0.9049], ["O", 0.5716, 0.8895, 0.6732], ["O", 0.9716, 0.2903, 0.5505], ["B", 0.5384, 0.1594, 0.7227], ["B", 0.8406, 0.8149, 0.6452], ["O", 0.8477, 0.5155, 0.7946], ["O", 0.3108, 0.1889, 0.9288], ["B", 0.1951, 0.3235, 0.7109], ["B", 0.0353, 0.3194, 0.6257], ["B", 0.3081, 0.907, 0.9592], ["B", 0.7422, 0.7493, 0.7907], ["O", 0.8139, 0.8814, 0.5261], ["O", 0.6203, 0.5039, 0.9574], ["N", 0.0322, 0.4649, 0.8201], ["B", 0.991, 0.8635, 0.4528], ["B", 0.547, 0.5012, 0.5912], ["N", 0.1103, 0.2488, 0.7087], ["B", 0.5455, 0.0004, 0.5451], ["B", 0.5055, 0.1141, 0.6022], ["O", 0.6174, 0.7005, 0.662], ["B", 0.7802, 0.0907, 0.5929], ["B", 0.5304, 0.9971, 0.7671], ["B", 0.5959, 0.4128, 0.5327], ["O", 0.47, 0.1804, 0.6941], ["B", 0.8065, 0.4274, 0.7746], ["B", 0.47, 0.4709, 0.8815], ["O", 0.0656, 0.6422, 0.5076], ["B", 0.3668, 0.8992, 0.8989], ["O", 0.4365, 0.2653, 0.8854], ["O", 0.0973, 0.775, 0.5957], ["O", 0.5659, 0.2116, 0.6131], ["B", 0.68, 0.3655, 0.4751], ["B", 0.7963, 0.5262, 0.8736], ["B", 0.0368, 0.356, 0.5309], ["O", 0.0398, 0.1856, 0.9167], ["O", 0.6039, 0.8664, 0.9334], ["O", 0.9981, 0.7561, 0.461], ["O", 0.1966, 0.5856, 0.8003], ["B", 0.3053, 0.0772, 0.9261], ["O", 0.0174, 0.2218, 0.6083], ["O", 0.7925, 0.9059, 0.9298], ["B", 0.2208, 0.0301, 0.7152], ["O", 0.6572, 0.6818, 0.9365], ["N", 0.9164, 0.7998, 0.6221], ["O", 0.7674, 0.3335, 0.4563], ["O", 0.2509, 0.4818, 0.6264], ["B", 0.5907, 0.7352, 0.4813], ["B", 0.5014, 0.8001, 0.56], ["B", 0.014, 0.2083, 0.5723], ["O", 0.8055, 0.5773, 0.4651], ["B", 0.1533, 0.4892, 0.6095], ["N", 0.6985, 0.7238, 0.4625], ["O", 0.6383, 0.8299, 0.616], ["O", 0.4191, 0.5557, 0.4631], ["N", 0.5416, 0.1615, 0.4928], ["B", 0.5165, 0.9707, 0.6569], ["B", 0.0889, 0.1652, 0.7367], ["B", 0.5362, 0.1956, 0.5316], ["N", 0.6078, 0.2386, 0.7364], ["O", 0.376, 0.4778, 0.862], ["N", 0.282, 0.7088, 0.6025], ["B", 0.9752, 0.2487, 0.8955], ["O", 0.636, 0.5463, 0.4302], ["O", 0.7208, 0.6025, 0.8654], ["O", 0.5717, 0.3389, 0.4621], ["N", 0.7936, 0.7626, 0.7612], ["O", 0.4457, 0.4325, 0.976], ["B", 0.6111, 0.1285, 0.9577], ["O", 0.6231, 0.2638, 0.8662], ["O", 0.0122, 0.1941, 0.7619], ["B", 0.45, 0.8046, 0.7483], ["O", 0.0703, 0.9387, 0.4621], ["N", 0.6132, 0.7657, 0.8777], ["B", 0.6888, 0.937, 0.9393], ["B", 0.6539, 0.3228, 0.748], ["N", 0.9857, 0.3484, 0.8746], ["B", 0.0459, 0.658, 0.472], ["B", 0.3146, 0.3191, 0.4648], ["N", 0.1896, 0.5024, 0.9438], ["B", 0.1458, 0.5196, 0.8203], ["O", 0.362, 0.334, 0.4327], ["N", 0.1386, 0.3168, 0.5134], ["B", 0.5753, 0.0322, 0.8309], ["N", 0.3448, 0.0183, 0.896], ["N", 0.3285, 0.8348, 0.928], ["O", 0.1378, 0.3154, 0.9518], ["O", 0.3764, 0.5673, 0.7202], ["N", 0.5253, 0.107, 0.5581], ["B", 0.7884, 0.6707, 0.4855], ["O", 0.5706, 0.4496, 0.8665], ["N", 0.7094, 0.3306, 0.6358], ["N", 0.8984, 0.3533, 0.7779], ["O", 0.4796, 0.416, 0.5983], ["O", 0.3126, 0.2969, 0.6368], ["B", 0.6519, 0.3731, 0.8677], ["B", 0.2217, 0.4017, 0.5108], ["B", 0.292, 0.7253, 0.9398], ["B", 0.3533, 0.2349, 0.6093], ["O", 0.9056, 0.899, 0.4309], ["O", 0.5743, 0.974, 0.5111], ["N", 0.8117, 0.5561, 0.9479], ["O", 0.8608, 0.2351, 0.8935], ["O", 0.4816, 0.6978, 0.7557], ["B", 0.0932, 0.0502, 0.4601], ["N", 0.2607, 0.403, 0.7142], ["O", 0.3904, 0.1326, 0.6127], ["B", 0.6463, 0.5203, 0.7464], ["O", 0.1237, 0.5846, 0.593], ["O", 0.1089, 0.0948, 0.4266], ["B", 0.5123, 0.4792, 0.9497], ["B", 0.5415, 0.6212, 0.5399], ["O", 0.0822, 0.4029, 0.6069], ["N", 0.5368, 0.3142, 0.5429], ["N", 0.7848, 0.4954, 0.6721], ["O", 0.4036, 0.86, 0.4195], ["B", 0.6984, 0.58, 0.9449], ["B", 0.5824, 0.9148, 0.6034], ["N", 0.8152, 0.0431, 0.5648], ["O", 0.0533, 0.1156, 0.557], ["O", 0.0755, 0.1572, 0.9794], ["O", 0.0119, 0.5942, 0.9377], ["B", 0.0615, 0.4154, 0.8534], ["B", 0.5637, 0.2235, 0.4609], ["B", 0.5385, 0.0424, 0.4849], ["O", 0.9449, 0.0149, 0.5158], ["B", 0.462, 0.5981, 0.7412], ["N", 0.2697, 0.3612, 0.9035], ["B", 0.3026, 0.8475, 0.6967], ["O", 0.5923, 0.1761, 0.4288], ["O", 0.5593, 0.2171, 0.9601], ["O", 0.2691, 0.6965, 0.4579], ["B", 0.7871, 0.5768, 0.6968], ["O", 0.8333, 0.6921, 0.5167], ["B", 0.9839, 0.7831, 0.5934], ["O", 0.0659, 0.5756, 0.4486], ["O", 0.5366, 0.517, 0.7502], ["O", 0.2239, 0.9243, 0.7051], ["N", 0.0983, 0.1168, 0.4925], ["O", 0.3622, 0.6666, 0.961], ["N", 0.7134, 0.5954, 0.7282], ["B", 0.8695, 0.8728, 0.9548], ["B", 0.863, 0.3372, 0.8764], ["O", 0.9597, 0.8147, 0.9482], ["B", 0.551, 0.6547, 0.6379], ["N", 0.5389, 0.8993, 0.5661], ["O", 0.5885, 0.6665, 0.5102], ["B", 0.0909, 0.5395, 0.5192], ["O", 0.3858, 0.4542, 0.6686], ["B", 0.7479, 0.4129, 0.6538], ["O", 0.7602, 0.8361, 0.6662], ["O", 0.5289, 0.0549, 0.7356], ["O", 0.9465, 0.7775, 0.5583], ["B", 0.1665, 0.6901, 0.596], ["O", 0.2953, 0.1084, 0.7062], ["O", 0.5696, 0.0595, 0.7967], ["N", 0.4412, 0.6919, 0.6291], ["B", 0.9423, 0.2781, 0.7528]]}, "structure_after_r2scan": {"lattice_angstrom": [[12.219, 0.0, 0.0], [0.0, 12.219, 0.0], [0.0, 0.0, 37.356]], "sites_fractional": [["In", 0.0067, 0.0078, 0.3943], ["In", 0.2285, 0.2348, 0.4057], ["In", 0.9734, 0.5178, 0.414], ["In", 0.2874, 0.7595, 0.4054], ["In", 0.5036, 0.0417, 0.4029], ["In", 0.7389, 0.2638, 0.4054], ["In", 0.4972, 0.4631, 0.4196], ["In", 0.779, 0.8084, 0.4111], ["As", 0.1097, 0.3845, 0.3739], ["As", 0.3621, 0.1339, 0.3631], ["As", 0.1362, 0.8637, 0.3669], ["As", 0.3885, 0.6063, 0.3704], ["As", 0.6157, 0.3822, 0.3651], ["As", 0.868, 0.1379, 0.3661], ["As", 0.6275, 0.8939, 0.3692], ["As", 0.864, 0.6446, 0.37], ["In", 0.0049, 0.2585, 0.3269], ["In", 0.2486, 0.9957, 0.3248], ["In", 0.0001, 0.7465, 0.3264], ["In", 0.2491, 0.4997, 0.3291], ["In", 0.5011, 0.2528, 0.3249], ["In", 0.7513, 0.0022, 0.3253], ["In", 0.5027, 0.7479, 0.3296], ["In", 0.75, 0.5058, 0.3275], ["As", 0.125, 0.125, 0.2862], ["As", 0.375, 0.375, 0.2862], ["As", 0.125, 0.625, 0.2862], ["As", 0.375, 0.875, 0.2862], ["As", 0.625, 0.125, 0.2862], ["As", 0.875, 0.375, 0.2862], ["As", 0.625, 0.625, 0.2862], ["As", 0.875, 0.875, 0.2862], ["In", 0.0, 0.0, 0.2453], ["In", 0.25, 0.25, 0.2453], ["In", 0.0, 0.5, 0.2453], ["In", 0.25, 0.75, 0.2453], ["In", 0.5, 0.0, 0.2453], ["In", 0.75, 0.25, 0.2453], ["In", 0.5, 0.5, 0.2453], ["In", 0.75, 0.75, 0.2453], ["As", 0.125, 0.375, 0.2044], ["As", 0.375, 0.125, 0.2044], ["As", 0.125, 0.875, 0.2044], ["As", 0.375, 0.625, 0.2044], ["As", 0.625, 0.375, 0.2044], ["As", 0.875, 0.125, 0.2044], ["As", 0.625, 0.875, 0.2044], ["As", 0.875, 0.625, 0.2044], ["In", 0.0, 0.25, 0.1635], ["In", 0.25, 0.0, 0.1635], ["In", 0.0, 0.75, 0.1635], ["In", 0.25, 0.5, 0.1635], ["In", 0.5, 0.25, 0.1635], ["In", 0.75, 0.0, 0.1635], ["In", 0.5, 0.75, 0.1635], ["In", 0.75, 0.5, 0.1635], ["As", 0.125, 0.125, 0.1227], ["As", 0.375, 0.375, 0.1227], ["As", 0.125, 0.625, 0.1227], ["As", 0.375, 0.875, 0.1227], ["As", 0.625, 0.125, 0.1227], ["As", 0.875, 0.375, 0.1227], ["As", 0.625, 0.625, 0.1227], ["As", 0.875, 0.875, 0.1227], ["In", 0.0006, 0.9963, 0.0832], ["In", 0.2476, 0.2558, 0.0821], ["In", 0.0088, 0.4962, 0.0807], ["In", 0.2515, 0.7469, 0.0811], ["In", 0.498, 0.9994, 0.0807], ["In", 0.7456, 0.2539, 0.0833], ["In", 0.5119, 0.4907, 0.0816], ["In", 0.754, 0.7398, 0.0797], ["As", 0.1455, 0.3864, 0.0387], ["As", 0.3799, 0.1391, 0.0406], ["As", 0.1309, 0.8832, 0.042], ["As", 0.3689, 0.6001, 0.0429], ["As", 0.6579, 0.3929, 0.0391], ["As", 0.8693, 0.1219, 0.0458], ["As", 0.6059, 0.8539, 0.0403], ["As", 0.8809, 0.6117, 0.0382], ["In", 0.9927, 0.2625, 0.0116], ["In", 0.2259, 0.0381, 0.0036], ["In", 0.9981, 0.7603, 0.0045], ["In", 0.3121, 0.4966, 0.9828], ["In", 0.515, 0.2731, 0.0061], ["In", 0.7498, 0.9826, 0.0112], ["In", 0.4555, 0.7416, 0.9988], ["In", 0.8482, 0.4356, 0.991], ["B", 0.5704, 0.8285, 0.8586], ["N", 0.2775, 0.9906, 0.9541], ["B", 0.4814, 0.3395, 0.5705], ["B", 0.1409, 0.557, 0.9334], ["B", 0.816, 0.6835, 0.7343], ["B", 0.4803, 0.878, 0.4488], ["B", 0.4596, 0.9857, 0.872], ["O", 0.4473, 0.0093, 0.6724], ["B", 0.8848, 0.7646, 0.5345], ["O", 0.7787, 0.7311, 0.831], ["B", 0.7139, 0.6766, 0.8552], ["O", 0.1605, 0.0634, 0.7352], ["O", 0.6004, 0.5752, 0.6143], ["O", 0.9485, 0.301, 0.712], ["B", 0.3685, 0.4718, 0.7007], ["B", 0.0399, 0.2987, 0.6911], ["B", 0.0392, 0.0863, 0.5233], ["O", 0.2243, 0.5119, 0.5191], ["O", 0.3199, 0.8372, 0.9908], ["N", 0.5035, 0.9909, 0.455], ["N", 0.5901, 0.5194, 0.551], ["B", 0.3438, 0.4177, 0.6393], ["O", 0.4094, 0.8006, 0.709], ["B", 0.5447, 0.173, 0.8659], ["O", 0.5249, 0.7906, 0.4679], ["B", 0.6687, 0.8172, 0.6546], ["O", 0.386, 0.2831, 0.5729], ["O", 0.905, 0.5305, 0.8835], ["O", 0.0352, 0.4738, 0.5275], ["O", 0.8637, 0.8743, 0.9917], ["O", 0.2501, 0.2339, 0.4654], ["B", 0.9548, 0.4271, 0.7985], ["O", 0.3036, 0.8142, 0.6568], ["O", 0.1942, 0.6594, 0.9324], ["N", 0.5075, 0.8993, 0.7557], ["B", 0.2177, 0.3502, 0.9301], ["B", 0.2911, 0.3957, 0.8711], ["N", 0.4658, 0.865, 0.8699], ["O", 0.4836, 0.4584, 0.9126], ["B", 0.6952, 0.2484, 0.6168], ["B", 0.4258, 0.099, 0.6919], ["B", 0.3527, 0.7535, 0.6319], ["B", 0.1043, 0.1858, 0.9507], ["N", 0.188, 0.4197, 0.8561], ["N", 0.5736, 0.016, 0.6204], ["B", 0.4158, 0.6971, 0.5897], ["O", 0.8862, 0.6644, 0.7049], ["O", 0.3408, 0.3807, 0.4944], ["N", 0.7839, 0.3761, 0.8659], ["B", 0.1692, 0.2248, 0.4931], ["B", 0.9219, 0.5405, 0.9198], ["N", 0.5338, 0.0596, 0.8549], ["N", 0.7292, 0.4204, 0.7518], ["B", 0.7214, 0.603, 0.4436], ["B", 0.3578, 0.6287, 0.4632], ["B", 0.8729, 0.9682, 0.535], ["N", 0.4914, 0.7035, 0.557], ["O", 0.6954, 0.4227, 0.5045], ["O", 0.7812, 0.1742, 0.6071], ["B", 0.6326, 0.73, 0.9129], ["N", 0.673, 0.9994, 0.9574], ["O", 0.6199, 0.8916, 0.8327], ["O", 0.0436, 0.3504, 0.6588], ["B", 0.3698, 0.2329, 0.9049], ["O", 0.5969, 0.8931, 0.6718], ["O", 0.9904, 0.2996, 0.5511], ["B", 0.5964, 0.1525, 0.7169], ["B", 0.8645, 0.8168, 0.6456], ["O", 0.8678, 0.5039, 0.7944], ["O", 0.356, 0.1611, 0.9329], ["B", 0.2278, 0.3142, 0.7082], ["B", 0.0698, 0.3339, 0.6241], ["B", 0.3065, 0.8782, 0.9567], ["B", 0.8029, 0.7379, 0.7973], ["O", 0.8471, 0.8635, 0.5233], ["O", 0.6386, 0.4634, 0.9522], ["N", 0.0464, 0.4325, 0.8205], ["B", 0.0045, 0.8697, 0.4538], ["B", 0.5648, 0.5049, 0.5894], ["N", 0.1375, 0.2455, 0.7059], ["B", 0.5697, 0.0063, 0.5443], ["B", 0.5301, 0.1195, 0.6017], ["O", 0.6352, 0.7038, 0.66], ["B", 0.7955, 0.0981, 0.584], ["B", 0.5734, 0.992, 0.7597], ["B", 0.6149, 0.4178, 0.5308], ["O", 0.503, 0.1777, 0.6985], ["B", 0.8289, 0.4238, 0.7707], ["B", 0.4863, 0.4311, 0.8766], ["O", 0.0932, 0.6509, 0.5076], ["B", 0.3824, 0.8717, 0.8984], ["O", 0.4604, 0.2271, 0.883], ["O", 0.1146, 0.7822, 0.5906], ["O", 0.5909, 0.2183, 0.6127], ["B", 0.695, 0.3693, 0.4728], ["B", 0.8081, 0.4937, 0.8686], ["B", 0.0574, 0.3648, 0.5319], ["O", 0.045, 0.1607, 0.9208], ["O", 0.6049, 0.8251, 0.9331], ["O", 0.016, 0.7632, 0.4618], ["O", 0.2058, 0.562, 0.8059], ["B", 0.334, 0.0517, 0.9277], ["O", 0.0501, 0.234, 0.6081], ["O", 0.7934, 0.8596, 0.9318], ["B", 0.2506, 0.0309, 0.7156], ["O", 0.6645, 0.6428, 0.9322], ["N", 0.9456, 0.8063, 0.6241], ["O", 0.782, 0.3375, 0.4532], ["O", 0.2834, 0.4922, 0.6195], ["B", 0.612, 0.7339, 0.4791], ["B", 0.5324, 0.8065, 0.5586], ["B", 0.0337, 0.2172, 0.5727], ["O", 0.8268, 0.5744, 0.4571], ["B", 0.1839, 0.5007, 0.604], ["N", 0.7194, 0.7201, 0.4595], ["O", 0.6665, 0.8351, 0.6151], ["O", 0.4339, 0.5597, 0.4629], ["N", 0.5554, 0.1647, 0.4914], ["B", 0.5437, 0.9761, 0.6559], ["B", 0.1118, 0.162, 0.7334], ["B", 0.5554, 0.2002, 0.5305], ["N", 0.6771, 0.2316, 0.7221], ["O", 0.39, 0.4347, 0.8581], ["N", 0.3046, 0.7268, 0.5955], ["B", 0.983, 0.2211, 0.8981], ["O", 0.6488, 0.5478, 0.4266], ["O", 0.7291, 0.5687, 0.8611], ["O", 0.587, 0.3413, 0.46], ["N", 0.8261, 0.7504, 0.7642], ["O", 0.4618, 0.4041, 0.9724], ["B", 0.6271, 0.0967, 0.9569], ["O", 0.644, 0.2264, 0.8617], ["O", 0.029, 0.1877, 0.7566], ["B", 0.4715, 0.8012, 0.7396], ["O", 0.0836, 0.9467, 0.4614], ["N", 0.6307, 0.7367, 0.8746], ["B", 0.6899, 0.8953, 0.9397], ["B", 0.7001, 0.3224, 0.7363], ["N", 0.9971, 0.3132, 0.874], ["B", 0.0669, 0.6661, 0.4726], ["B", 0.3291, 0.3193, 0.4647], ["N", 0.2058, 0.4628, 0.9406], ["B", 0.1573, 0.4861, 0.8234], ["O", 0.3724, 0.3361, 0.4319], ["N", 0.1574, 0.3225, 0.5142], ["B", 0.588, 0.9976, 0.8258], ["N", 0.3738, 0.9919, 0.898], ["N", 0.33, 0.8081, 0.9254], ["O", 0.1724, 0.2729, 0.9527], ["O", 0.4009, 0.5624, 0.7201], ["N", 0.5489, 0.1128, 0.5573], ["B", 0.8115, 0.6642, 0.4807], ["O", 0.5849, 0.4103, 0.8608], ["N", 0.7288, 0.3518, 0.6281], ["N", 0.9133, 0.3423, 0.7743], ["O", 0.4989, 0.4181, 0.5964], ["O", 0.3344, 0.3058, 0.6344], ["B", 0.6687, 0.3369, 0.8629], ["B", 0.2425, 0.4049, 0.5109], ["B", 0.3015, 0.6955, 0.9359], ["B", 0.3757, 0.2401, 0.6079], ["O", 0.9174, 0.903, 0.4318], ["O", 0.5942, 0.9786, 0.5097], ["N", 0.8268, 0.5248, 0.9431], ["O", 0.8683, 0.2097, 0.8961], ["O", 0.4968, 0.7012, 0.7542], ["B", 0.1028, 0.0588, 0.4605], ["N", 0.2925, 0.394, 0.7131], ["O", 0.4165, 0.1394, 0.6127], ["B", 0.6682, 0.5226, 0.7431], ["O", 0.1528, 0.5946, 0.5866], ["O", 0.1145, 0.1044, 0.4268], ["B", 0.5297, 0.4432, 0.9449], ["B", 0.5653, 0.6249, 0.538], ["O", 0.1109, 0.4157, 0.6033], ["N", 0.5576, 0.3188, 0.541], ["N", 0.8052, 0.5048, 0.6699], ["O", 0.4156, 0.8593, 0.4194], ["B", 0.712, 0.5438, 0.9398], ["B", 0.6116, 0.9212, 0.6027], ["N", 0.814, 0.0241, 0.5606], ["O", 0.0587, 0.1195, 0.5576], ["O", 0.0843, 0.1328, 0.9829], ["O", 0.0274, 0.5529, 0.9323], ["B", 0.0743, 0.3781, 0.8533], ["B", 0.5758, 0.2258, 0.4595], ["B", 0.5521, 0.0454, 0.4843], ["O", 0.9594, 0.0138, 0.5154], ["B", 0.4827, 0.5974, 0.7411], ["N", 0.2911, 0.3186, 0.9015], ["B", 0.3296, 0.8521, 0.6908], ["O", 0.6006, 0.1779, 0.4269], ["O", 0.5913, 0.1922, 0.9619], ["O", 0.2838, 0.7003, 0.4594], ["B", 0.8082, 0.5861, 0.6951], ["O", 0.8579, 0.676, 0.5118], ["B", 0.0007, 0.7779, 0.5936], ["O", 0.0819, 0.5851, 0.4481], ["O", 0.5616, 0.5214, 0.7513], ["O", 0.2589, 0.9253, 0.7059], ["N", 0.1074, 0.1244, 0.493], ["O", 0.378, 0.6392, 0.9561], ["N", 0.7286, 0.6053, 0.7251], ["B", 0.8755, 0.8378, 0.9561], ["B", 0.8749, 0.3053, 0.8753], ["O", 0.9638, 0.7757, 0.9503], ["B", 0.5668, 0.6626, 0.6355], ["N", 0.5669, 0.9064, 0.5656], ["O", 0.6123, 0.6641, 0.5072], ["B", 0.116, 0.5475, 0.5198], ["O", 0.4052, 0.4646, 0.6658], ["B", 0.7678, 0.4273, 0.6491], ["O", 0.783, 0.8325, 0.6669], ["O", 0.6078, 0.0477, 0.7301], ["O", 0.9477, 0.7431, 0.5623], ["B", 0.1903, 0.7026, 0.5901], ["O", 0.3261, 0.1107, 0.7083], ["O", 0.598, 0.0397, 0.7927], ["N", 0.4603, 0.7055, 0.6251], ["B", 0.9624, 0.2739, 0.748]]}, "definitions": "The barrier for holes is the channel's valence edge less the insulator's, and that for electrons is the insulator's conduction edge less the channel's. By our own rule, the glass's valence edge passes over one filled level for every 20 anions, which in oxides usually puts it 0.2 to 0.7 eV under the highest, and with nitrogen can put it further. Its conduction edge passes over up to as many empty levels that are spread over fewer than ten atoms.", "notes_on_the_results": {"why_null": "Most of this design's stacks have no gap, so charge can cross their interfaces and pin the line-up. The mean barriers are left null, as are those of each stack with no gap."}, "run_times": ["r²SCAN and HSE06 on the channel's crystal in our DFT code (8 atoms): 52 s on 16 vCPUs (AMD EPYC).", "melt, quench and vibrations of the glass with PET-MAD, 6 runs (136 atoms): 3,403 to 3,578 s each on 4 vCPUs (AMD EPYC).", "r²SCAN relaxation of the glass in our DFT code, 6 runs (136 atoms): 225 to 454 s each on 16 vCPUs (AMD EPYC).", "levels of the glass in our DFT code, once with HSE06 and twice with dielectric-dependent PBE0, 6 runs (136 atoms): 219 to 426 s each on 16 vCPUs (AMD EPYC, Intel Xeon).", "melt and quench of the insulator on the channel with PET-MAD, 10 runs (308 atoms): 629 to 2,347 s each on 16 vCPUs (AMD EPYC, Intel Xeon).", "r²SCAN relaxation of the stack in our DFT code, 10 runs (308 atoms): 593 to 1,280 s each on 16 vCPUs (Intel Xeon)."]}